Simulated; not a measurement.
{"formula": "SrMgSi", "space_group": "P6_3/mmc", "property": "refractive index and optical absorption", "method": {"name": "r²SCAN by independent particles, moved to HSE06's gap, without excitons, local fields, phonons or spin–orbit coupling", "program": "dft", "known_error": "In our tests on 54 crystals with direct gaps over 1.2 eV, it missed the refractive index measured below the gap by 3% on average, while Abbe numbers were about a quarter too high, and absorption near the edge was often only half the measured."}, "caution": "The crystal's structure or ground state is in some doubt; see the notes after the results.", "values": {"refractive_index_at_long_wavelengths": 3.98, "electronic_permittivity": 15.9, "refractive_index_at_589_nm": 3.44, "refractive_index_at_589_nm_by_polarisation": {"across c": 4.01, "along c": 2.39}, "birefringence_at_long_wavelengths": 0.413, "birefringence_at_589_nm": 1.619, "abbe_number": null, "onset_of_direct_absorption_at_1_per_μm_eV": 0.82, "onset_above_band_gap_eV": 0.56, "onset_of_direct_absorption_at_10_per_μm_eV": 1.44, "direct_absorption_at_589_nm_per_μm": 76, "efficiency_of_an_ideal_solar_cell_0.5_μm_thick_by_direct_absorption_percent": 2.5}, "structure": {"cell": {"a": 4.623, "c": 8.689}, "sites": [["Sr", "2a", 0, 0, 0], ["Mg", "2c", "1/3", "2/3", 0.25], ["Si", "2d", "1/3", "2/3", 0.75]], "relaxed_in": "r²SCAN", "starting_structure": "a calculated one from the Open Quantum Materials Database"}, "ground_state": {"method": "r²SCAN", "program": "dft", "energy_above_hull_meV_per_atom": 74, "magnetic_order": "none"}, "notes_on_the_results": {"notes": ["Every transition is moved up by 0.11 eV, which makes the least direct gap 0.81 eV, as in HSE06. The band gap in HSE06 is 0.27 eV, and without phonons nothing is absorbed between the two.", "The transition across r²SCAN's least direct gap, at Γ, is allowed: its Kane energy 2|p|²/m is 4.87 eV, as a mean over polarisations (0.00 across c and 15 along c).", "Some polarisation reaches 1 per μm at 0.81 eV, and at 1.38 eV all of them do, a spread of 0.57 eV. By axis, it is first reached at 1.38 eV across c and 0.81 eV along c.", "Up to 8 eV, the mean ε₂, smoothed by 0.1 eV, has a peak of 34 at 1.9 eV.", "Light of 589 nm lies above the direct gap, so the index there is the real part of a complex one, which we haven't tested and which can change fast with the wavelength. The mean index doesn't rise from 656 nm to 486, where it is 5.55 and 2.58, so it has no Abbe number.", "Sunlight (AM1.5G) offers 69.0 mA/cm² above the band gap of 0.27 eV, of which a film 500 nm thick on a mirror, with no reflection at its front, absorbs 53.1 by direct transitions. With only the radiative loss of a perfect absorber with that gap, a film's efficiency would be 2.5%.", "The onsets share the error of HSE06's gap. In our tests on 27 semiconductors to which it gave under 1 eV, HSE06 missed the measured gap by 0.2 eV on average.", "The remaining notes are on the crystal's structure and ground state.", "The crystal lies 74 meV per atom above another structure of this formula, one built by analogy with a form of BaMgSi, in space group P4/nmm.", "Another structure of this formula, one from the Materials Project in space group Pnma, lies 62 meV per atom below the crystal.", "In r²SCAN, a gap as narrow as this crystal's is often half the real one, or less."]}, "run_times": {"this_property": ["HSE06 single point with band energies, 2 runs (6 atoms, 108 k-points): 9 s (bands at 1 k-point) and 11 s (bands at 3 k-points) on 16 vCPUs (AMD EPYC).", "r²SCAN single point with independent-particle optics (6 atoms, 256 k-points, 64 bands, k·p interpolation between the k-points): 49 s on 4 vCPUs (Intel Xeon).", "r²SCAN single point with independent-particle optics (6 atoms, 256 k-points, 1 k-point for the optics, 20 empty bands): 10 s on 4 vCPUs (Intel Xeon).", "Together these used 9.3 vCPU-minutes."]}}